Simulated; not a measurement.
{"formula": "Ag3TiS4", "space_group": "I-42m", "property": "optical response and colour of a metal", "method": {"name": "r²SCAN", "program": "dft", "known_error": "In our tests on 21 metals, its reflectance near 633 nm missed the measured one by 4 percentage points in the median, but by 19 to 28 in copper, TiN and AuAl₂, and in an earlier test by 38 in VN."}, "notes": ["The spectrum is that of independent particles, without local fields or spin–orbit coupling. The free electrons' damping isn't calculated, but taken as 0.1 eV. The transitions between bands are smeared by 0.1 eV, and their lifetimes, which would smooth peaks and dips, are left out.", "A reflectance is a flat surface's at normal incidence, and the colour is that of its mirror reflection in daylight. They and ε are means over polarisations. The film is free-standing and has that mean ε, and the sunlight is AM1.5G. The sphere is far smaller than the wavelength, and a value for a range is a mean over photon energy.", "r²SCAN puts the filled d bands of Ag too high, so any transitions from them begin too low, in a true metal by some tenths of an eV.", "The lowest plasmon is taken as the first energy at which ε₁ rises through zero with an ε₂ under 2, or under 5 if that zero is sharp. The strongest peak of energy loss can lie far higher. Over 8 eV ε₁ often grazes zero, so the plasmon can be many eV wide, and another zero could have counted. Its energy hasn't been tested against measurement."], "values": {"unscreened_plasma_energy_of_free_electrons_eV": 1.61, "least_unscreened_plasma_energy_over_polarisations_eV": 1.07, "polarisation_of_plasmon_and_onset": "across c", "lowest_plasmon_eV": 15.39, "interband_onset_eV": null, "reflectance_percent": {"450 nm": 30, "550 nm": 27, "633 nm": 22, "650 nm": 21}, "permittivity_at_633_nm": {"ε1": 7.6, "ε2": 1.3}, "interband_ε2": {"0.5 eV": 11, "0.75 eV": 7.4, "1 eV": 9.2, "1.25 eV": 3.1, "1.5 eV": 1.4, "2 eV": 1.6, "3 eV": 9.3, "5 eV": 2.2}, "colour_CIELAB": {"L*": 58, "a*": -2, "b*": -5, "C*": 5}, "sunlight_absorbed_by_an_opaque_piece_percent": 72, "daylight_through_a_10_nm_film_percent": 63, "width_of_hyperbolic_range_eV": 0.0, "absorption_of_a_small_sphere_in_water_um2_per_um3": {"400 to 700 nm": 6.5, "700 to 1350 nm": 8.5}, "mean_interband_ε2_from_800_to_2500_nm": 6.1}, "structure": {"cell": {"a": 5.672, "c": 11.314}, "sites": [["Ag", "2a", 0, 0, 0], ["Ag", "4d", 0, 0.5, 0.25], ["Ti", "2b", 0, 0, 0.5], ["S", "8i", 0.2317, 0.2317, 0.3846]], "relaxed_in": "r²SCAN", "starting_structure": "a calculated one from the Alexandria database"}, "ground_state": {"method": "r²SCAN", "program": "dft", "energy_above_hull_meV_per_atom": 67, "magnetic_order": "none"}, "notes_on_the_results": {"notes": ["The free electrons' plasma energy is 1.61 eV (1.8 across c and 1.1 along c). The plasmon is given for light polarised across c, where the crystal conducts best. That polarisation's ε₁ first rises through zero at 0.85 eV, but with an ε₂ of 4.9 that is too damped to count as a plasmon. With such a loss a zero counts only if its width is under a fifth of its energy, and this one's width is 0.31 eV. The lowest zero that is sharp, or has little loss, is the plasmon at 15.39 eV. By axis, the lowest plasmons are: none under 8 eV (a zero at 0.85 eV is too damped) across c and 1.28 eV (a zero at 0.17 eV is too damped) along c.", "Up to 8 eV, the mean ε₂ of the transitions between bands has local peaks of 12 at 3.2 eV and 5.4 at 7.3 eV. For light polarised across c, the ε₂ of the transitions between bands is already over 1 at 0.3 eV, the lowest energy that is looked at, so no onset is given. A clear window, in which it stays under 1 just above the plasmon, is looked for only where the plasmon lies under 5 eV.", "Between 0.5 and 5 eV, a small sphere of it in water absorbs with its most prominent peak at 4.62 eV, where its cross-section for each volume is 74 μm² per μm³ and ε is −0.25 + 3.7i for the polarisation that absorbs most. The sphere's plasmon needs ε₁ near −3.5 and a small ε₂.", "From 0.3 eV, the lowest energy that is looked at, to 0.84 eV, ε₁ is negative for one polarisation and positive for another, and that is the widest of several such stretches. But to count as hyperbolic it has to be larger in size than ε₂ in both, and no such range is 0.05 eV wide. Within that stretch it comes nearest at 0.63 eV, where ε is −6.7 + 8.9i across c and 7.7 + 10i along c."]}, "run_times": {"this_property": ["r²SCAN single point with independent-particle optics (8 atoms, 392 k-points, 196-point k-mesh for the optics, 104 bands, k·p interpolation between the k-points): 2.0 min on 4 vCPUs (Intel Xeon)."]}}